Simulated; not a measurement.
{"formula": "Co2SiO4", "space_group": "Pnma", "property": "relaxed structure and ground state", "method": {"name": "optB88-vdW", "program": "VASP 6.6.1", "in_general": "The crystal is relaxed with density functional theory in VASP, a plane-wave PAW code, using optB88-vdW, a nonlocal van der Waals functional, with spin. DFT starts from a learned potential's guess (PET-MAD or PET-OMat) where that lies near the starting structure, and from the starting structure too where the guess goes far. A few collinear magnetic orders are tried wherever a moment survives, and the relaxation keeps the starting symmetry unless such an order lowers it. All this is at 0 K, for perfectly ordered crystals, without zero-point energy, spin–orbit coupling or a Hubbard U. VASP gives the energies, forces and stresses, and our own optimiser moves the atoms and the cell, with the stress corrected for the finite cutoff.", "caveats": ["This functional's exchange is a GGA's, which makes a magnetic insulator's gap far too narrow, or closes it. In our test rev-vdW-DF2 gave NiCl₂ 1.0 eV, where HSE06 gave 4.2."]}, "notes": ["This functional's exchange is a GGA's, which makes a magnetic insulator's gap far too narrow, or closes it. In our test rev-vdW-DF2 gave NiCl₂ 1.0 eV, where HSE06 gave 4.2."], "structure": {"cell": {"a": 10.114, "b": 5.963, "c": 4.848}, "sites": [["Co", "4a", 0, 0, 0], ["Co", "4c", 0.2286, 0.25, 0.4947], ["Si", "4c", 0.4061, 0.25, 0.9279], ["O", "4c", 0.0578, 0.25, 0.7117], ["O", "4c", 0.4071, 0.25, 0.2663], ["O", "8d", 0.163, 0.5295, 0.2785]], "relaxed_in": "optB88-vdW", "starting_structure": "a measured one from the Crystallography Open Database", "before_relaxation": {"space_group": "Pnma", "cell": {"a": 10.3, "b": 6.003, "c": 4.782}, "sites": [["Co", "4a", 0, 0, 0], ["Co", "4c", 0.2235, 0.25, 0.4914], ["Si", "4c", 0.4051, 0.25, 0.9282], ["O", "4c", 0.0513, 0.25, 0.7156], ["O", "4c", 0.408, 0.25, 0.2671], ["O", "8d", 0.1642, 0.5336, 0.2817]]}}, "values": {"volume_Å3_per_atom": 10.44, "density_g_per_cm3": 4.77, "formation_energy_eV_per_atom": -1.713, "band_gap_eV": 0.12, "least_direct_gap_eV": 0.18, "magnetic_order": "antiferromagnetic", "net_spin_moment_μB_per_formula_unit": 0.0, "largest_atomic_spin_moment_μB": 2.44}, "measured": ["Measured at 300 K: a = 10.300 Å, b = 6.003 Å and c = 4.782 Å (Sazonov et al., Acta Crystallographica B, 2008; COD 2104226). The relaxed volume is 1.1% smaller. In the measured cell, the relaxed fractional coordinates put every atom within 0.07 Å of its measured place."], "notes_on_the_results": {"notes": ["Relaxed Co₂SiO₄: space group Pnma, 28 atoms in the primitive cell, 10.44 Å³ per atom, 4.77 g/cm³", "Neighbours: Co1 has 6 O (2 at 2.09, 2 at 2.13 and 2 at 2.14 Å) [CoO₆ octahedron, angles 75 to 105°]. Co2 has 6 O at 2.02 to 2.20 Å [CoO₆ octahedron, angles 74 to 107°]. Si has 4 O (1 at 1.64, 2 at 1.66 and 1 at 1.68 Å) [SiO₄ tetrahedron, angles 102 to 116°]. O1 has 1 Si at 1.68 Å and 3 Co (1 at 2.02 and 2 at 2.13 Å). O2 has 1 Si at 1.64 Å and 3 Co (2 at 2.09 and 1 at 2.12 Å). O3 has 1 Si at 1.66 Å and 3 Co (1 at 2.08, 1 at 2.14 and 1 at 2.20 Å). The shortest Co–Si distance is 2.73 Å, Co–Co 2.98 Å and Si–Si 3.60 Å.", "Formation energy: −1.713 eV per atom, from ferromagnetic hcp Co (space group P6_3/mmc), Si (space group Fd-3m) and O₂ molecules.", "Magnetism: antiferromagnetic, with no net moment. Spins are parallel out to 3.12 Å, and opposed in all of the Co1–Co2 pairs at 3.65 Å and in all at 3.68 Å. The spins form alternating (001) layers, 2.4 Å apart. The moments within atomic spheres, whose radii are about 0.4 of each atom's shortest bond and so grow with it, are Co1 ±2.41, Co2 ±2.44, O1 ±0.03, O2 ±0.13, O3 ±0.05 μB.", "This is the lowest state found from 33 collinear starts. On the structure relaxed from parallel spins, rougher runs with fewer k-points give the states these energies in meV per Co, by the share of pairs that are opposed: this order (none of Co1–Co1 at 2.98 Å, none of Co1–Co2 at 3.13 Å, all at 3.67 Å and none of Co2–Co2 at 5.55 Å), −29; half of Co1–Co1 at 2.98 Å, 1/4 of Co1–Co2 at 3.13 Å, 3/4 at 3.67 Å and none of Co2–Co2 at 5.55 Å, −18.0; none of Co1–Co1 at 2.98 Å, half of Co1–Co2 at 3.13 Å, half at 3.67 Å and all of Co2–Co2 at 5.55 Å, −12.0; all of Co1–Co1 at 2.98 Å, half of Co1–Co2 at 3.13 Å, half at 3.67 Å and all of Co2–Co2 at 5.55 Å, −4.5; parallel, 0. With each relaxed and with the full k-points, this state lies 32 meV per Co below parallel spins. The list leaves out further states, from −11.4 up.", "Band gap (optB88-vdW): 0.12 eV, indirect, from a point near k = (0.5, 0.29, 0) to a point near k = (0.5, 0.32, 0.5). The least direct gap is 0.18 eV, at a point near k = (0.5, 0.29, 0). Here k is in the reciprocal axes of the conventional cell."]}, "run_times": {"this_calculation": ["The learned potential PET-OMat, first guess at the structure, which DFT may not use (28 atoms): 12 s on 4 vCPUs (Intel Xeon).", "VASP, optB88-vdW single point, 38 runs: from 65 s (28 atoms, 36 k-points, light settings) to 22 min (28 atoms, 36 k-points, spin-polarised, light settings) on 32 vCPUs, summing to 5.4 h.", "The learned potential PET-OMat, finite-difference Hessian to precondition DFT's relaxation, 4 runs (28 atoms): 8 to 14 s each on 4 vCPUs (Intel Xeon), summing to 44 s.", "VASP, optB88-vdW relaxation, 4 runs (28 atoms, spin-polarised): from 19 min (36 k-points, 4 steps) to 99 min (90 k-points, 8 steps) on 32 vCPUs, summing to 3.4 h.", "VASP, optB88-vdW single point with band energies (28 atoms, 90 k-points, bands at 176 k-points, spin-polarised): 44 min on 32 vCPUs (AMD EPYC).", "Together these used 308 vCPU-hours."]}}